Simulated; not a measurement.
{"formula": "Na2MnZr2S6", "space_group": "C2/m", "property": "band gap", "method": {"name": "HSE06, without phonons or spin–orbit coupling", "program": "dft", "known_error": "In our tests on eight chalcogenides of divalent manganese, HSE06 missed the measured gap by 0.3 eV on average, and was about 1 eV too narrow in the one oxide."}, "notes": ["Whether the gap is direct is judged in the zone of the magnetic cell, which is twice as large as the crystal's primitive cell and folds its bands.", "The remaining notes are on the crystal's structure and ground state.", "r²SCAN can choose the wrong magnetic order, or give one to a crystal that really has none."], "values": {"band_gap_eV": 2.01, "gap_type": "indirect", "least_direct_gap_eV": 2.08}, "structure": {"cell": {"a": 6.418, "b": 11.214, "c": 7.015, "beta": 107.5}, "sites": [["Na", "4g", 0, 0.1642, 0], ["Mn", "2c", 0, 0, 0.5], ["Zr", "4h", 0, 0.3337, 0.5], ["S", "4i", 0.2647, 0, 0.2865], ["S", "8j", 0.2398, 0.1705, 0.7157]], "relaxed_in": "r²SCAN", "starting_structure": "a calculated one from the Alexandria database"}, "ground_state": {"method": "r²SCAN", "program": "dft", "energy_above_hull_meV_per_atom": 1, "band_gap_eV": 1.21, "magnetic_order": "antiferromagnetic"}, "run_times": {"this_property": ["HSE06 single point with band energies (22 atoms, 18 k-points, bands at 6 k-points, spin-polarised): 27 s on 16 vCPUs (AMD EPYC)."]}}